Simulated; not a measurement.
{"formula": "MgZnSe2", "space_group": "Pmc2_1", "property": "Raman spectrum", "method": {"name": "harmonic modes at Γ, from force constants by displacements in r²SCAN+rVV10, and Born charges and Raman tensors by perturbation theory in r²SCAN, with Placzek's formula for a powder's areas at 532 nm and 300 K, off resonance", "program": "The DFT code, with our own scripts for the modes, their symmetries and their areas", "known_error": "In our tests on 40 insulators, half of 110 measured Raman lines were met within 1.4%, and nine in ten within 7%; the line of largest area was the one that is measured strongest in 8 of 10 crystals (whose spectra we took from memory), and no efficiency was set against a measured one."}, "notes": ["Strongest means of largest area. Widths aren't calculated, and a narrow line may stand taller.", "Only a few kinds of bond are examined in naming a mode's motion, so it may also stretch others.", "Stability away from Γ wasn't calculated.", "The remaining notes are on the crystal's structure and ground state.", "The gap in r²SCAN+rVV10 is typically 20 to 30% too narrow, by our tests."], "caution": "Some of these results are doubtful; see the notes after them.", "values": {"lines_allowed_by_symmetry": 21, "strongest_line_cm-1": 57, "strongest_line_percent_of_area": 22, "strongest_line_efficiency_1e-9_per_cm_per_sr": 18, "total_efficiency_1e-9_per_cm_per_sr": 80, "lines": [{"frequency_cm-1": 50, "symmetry": "A2", "area_percent_of_strongest": null, "kinetic_energy_and_motion": "Zn 50%, Se 50%"}, {"frequency_cm-1": 55, "symmetry": "A1", "area_percent_of_strongest": 7, "kinetic_energy_and_motion": "Se 60%, Zn 30%"}, {"frequency_cm-1": 57, "symmetry": "A2", "area_percent_of_strongest": 100, "kinetic_energy_and_motion": "Se 76%, Mg 24%"}, {"frequency_cm-1": 73, "symmetry": "B1", "area_percent_of_strongest": 39, "kinetic_energy_and_motion": "Se 58%, Zn 27%"}, {"frequency_cm-1": 82, "symmetry": "B2", "area_percent_of_strongest": 46, "kinetic_energy_and_motion": "Se 57%, Zn 33%"}, {"frequency_cm-1": 98, "symmetry": "A1", "area_percent_of_strongest": 78, "kinetic_energy_and_motion": "Se 53%, Zn 32%"}, {"frequency_cm-1": 151, "symmetry": "B2", "area_percent_of_strongest": 2, "kinetic_energy_and_motion": "Se 76%, Zn 20%"}, {"frequency_cm-1": 174, "symmetry": "B2", "area_percent_of_strongest": 2, "kinetic_energy_and_motion": "Se 74%, Zn 21%"}, {"frequency_cm-1": 177, "symmetry": "A1", "area_percent_of_strongest": 29, "kinetic_energy_and_motion": "Se 91%"}, {"frequency_cm-1": 191, "symmetry": "A2", "area_percent_of_strongest": "<1", "kinetic_energy_and_motion": "Se 51%, Zn 49%; stretches Zn–Se"}, {"frequency_cm-1": 193, "symmetry": "B1", "area_percent_of_strongest": 8, "kinetic_energy_and_motion": "Se 54%, Zn 46%; stretches Zn–Se"}, {"frequency_cm-1": 195, "symmetry": "A1", "area_percent_of_strongest": 25, "kinetic_energy_and_motion": "Zn 63%, Se 37%; stretches Zn–Se"}, {"frequency_cm-1": 207, "symmetry": "B2", "area_percent_of_strongest": 6, "kinetic_energy_and_motion": "Se 55%, Zn 45%; stretches Zn–Se"}, {"frequency_cm-1": 212, "symmetry": "B2", "area_percent_of_strongest": 9, "kinetic_energy_and_motion": "Zn 53%, Se 47%; stretches Zn–Se"}, {"frequency_cm-1": 212, "symmetry": "A1", "area_percent_of_strongest": 15, "kinetic_energy_and_motion": "Se 59%, Zn 40%; stretches Zn–Se"}, {"frequency_cm-1": 275, "symmetry": "A1", "area_percent_of_strongest": 24, "kinetic_energy_and_motion": "Mg 74%, Se 26%; stretches Mg–Se"}, {"frequency_cm-1": 289, "symmetry": "A2", "area_percent_of_strongest": 15, "kinetic_energy_and_motion": "Mg 76%, Se 24%; stretches Mg–Se"}, {"frequency_cm-1": 289, "symmetry": "B1", "area_percent_of_strongest": 12, "kinetic_energy_and_motion": "Mg 75%, Se 25%; stretches Mg–Se"}, {"frequency_cm-1": 291, "symmetry": "B2", "area_percent_of_strongest": 15, "kinetic_energy_and_motion": "Mg 85%; stretches Mg–Se"}, {"frequency_cm-1": 294, "symmetry": "A1", "area_percent_of_strongest": 19, "kinetic_energy_and_motion": "Mg 89%; stretches Mg–Se"}, {"frequency_cm-1": 299, "symmetry": "B2", "area_percent_of_strongest": 3, "kinetic_energy_and_motion": "Mg 86%; stretches Mg–Se"}], "optical_modes_by_where_symmetry_allows_them": {"Raman": "4A2", "Raman and infrared": "7A1 + 3B1 + 7B2"}, "mean_electronic_permittivity": 5.16}, "structure": {"cell": {"a": 4.081, "b": 7.11, "c": 6.685}, "sites": [["Mg", "2a", 0, 0.1706, 0], ["Zn", "2b", 0.5, 0.3363, 0.4994], ["Se", "2a", 0, 0.1738, 0.3841], ["Se", "2b", 0.5, 0.3436, 0.8662]], "relaxed_in": "r²SCAN+rVV10", "starting_structure": "a calculated one from the Alexandria database"}, "ground_state": {"method": "r²SCAN+rVV10", "program": "dft", "energy_above_hull_meV_per_atom": 27, "magnetic_order": "none"}, "notes_on_the_results": {"notes": ["Its lines under 50 cm⁻¹ aren't counted among the strongest, in the shares or in the efficiencies. They lie close to the laser's own line, and their areas go nearly as the inverse square of an unsure frequency. As calculated, and in percent of the strongest line above 50 cm⁻¹, the area is 105 at 50 cm⁻¹.", "The line at 98 cm⁻¹ is 78% as strong as the strongest, so the calculation's error could make them change places.", "For the three strongest lines above 50 cm⁻¹, the sites with at least 15% of the kinetic energy are: Se2 (75%) and Mg (24%) in the A2 line at 57 cm⁻¹; Se1 (41%) and Zn (32%) in the A1 line at 98 cm⁻¹; Zn (33%), Se1 (30%) and Se2 (27%) in the B2 line at 82 cm⁻¹. An element's sites are numbered in the structure's order.", "With a least direct gap of only 2.49 eV in r²SCAN+rVV10, the Raman strengths are rough, and in our test a gap of 1.2 eV gave ZnO the wrong strongest line. They grow fast as a gap narrows, so any error in the gap shows in them, and a laser of 2.33 eV that is near the real gap, or above it, gives other strengths, by resonance.", "Polar modes are given at their transverse frequencies, with only the Raman area that is scattered within about 15 cm⁻¹ of those. Their longitudinal and oblique waves scatter at other frequencies, up to 336 cm⁻¹, and are left out of the lines, the total and the shares."]}, "run_times": {"this_property": ["r²SCAN+rVV10 finite-difference Γ-point phonons with their ground state (8 atoms, 90 k-points): 51 s on 16 vCPUs (AMD EPYC).", "r²SCAN DFPT permittivity and Born charges with their ground state (8 atoms, 90 k-points, further k-points of its own for the field's response): 32 s on 16 vCPUs (AMD EPYC).", "r²SCAN DFPT Raman tensors and χ⁽²⁾ with their ground state (8 atoms, 96 k-points, 360-point k-mesh for the density and further k-points of its own for the field's response): 3.9 min on 16 vCPUs (AMD EPYC).", "Together these used 84 vCPU-minutes."]}}